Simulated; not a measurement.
{"formula": "RbZnCl3", "space_group": "Cmc2_1", "property": "Bader charges", "method": {"name": "r²SCAN+rVV10, with Bader's analysis of the density", "program": "our DFT code", "known_error": "In our tests on over 100 crystals, our DFT code's and VASP's mean charges of an element differed by 0.01 e in the median, and by about 0.3 e at most, in perchlorates, where our DFT code's match a calculation with all the electrons."}, "notes": ["Sites are numbered by element in the order of the structure's list, and are given only where an element's atoms differ by 0.05 e or more.", "A Bader charge is not an oxidation state: in a salt it's usually smaller, and in an alloy it also counts how the atoms share the space.", "Our own script averages the atoms' charges, and gives any maximum of the density on a bond between two like atoms of a non-metal or metalloid to those atoms.", "The remaining notes are on the crystal's structure and ground state.", "The gap of a halide in r²SCAN+rVV10 is typically 25 to 35% too narrow, by our tests."], "caution": "The crystal's structure or ground state is in some doubt; see the notes after the results.", "values": {"mean_charges_e": {"Rb": 0.89, "Zn": 1.15, "Cl": -0.68}, "charges_of_unlike_sites_e": {"Cl1": -0.64, "Cl2": -0.7}, "mean_basin_volumes_Å3": {"Rb": 29.2, "Zn": 12.0, "Cl": 31.9}}, "structure": {"cell": {"a": 7.265, "b": 12.688, "c": 5.943}, "sites": [["Rb", "4a", 0, 0.1362, 0], ["Zn", "4a", 0, 0.4282, 0.1207], ["Cl", "4a", 0, 0.3992, 0.5062], ["Cl", "8b", 0.2327, 0.1384, 0.5065]], "relaxed_in": "r²SCAN+rVV10", "starting_structure": "a calculated one from the Open Quantum Materials Database"}, "ground_state": {"method": "r²SCAN+rVV10", "program": "our DFT code", "energy_above_hull_meV_per_atom": 5, "magnetic_order": "none"}, "notes_on_the_results": {"notes": ["The remaining notes are on the crystal's structure and ground state.", "The crystal's relaxation moved far from the starting structure.", "The crystal's relaxation began in space group P2_1 with 10 atoms in the primitive cell, and ended within 0.03 Å of the higher symmetry of space group Cmc2_1."]}, "run_times": {"this_property": ["Our DFT code, r²SCAN+rVV10 single point with Bader charges (10 atoms, 150 k-points): 16 s on 16 vCPUs (Intel Xeon)."]}}